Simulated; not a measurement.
{"formula": "CePt2B", "space_group": "P6_222", "property": "a calculation that gave no result", "of": {"calculation": "magnetocrystalline anisotropy", "settings": {"functional": "r2SCAN", "self-consistent": false}}, "method": {"name": "magnetocrystalline anisotropy, for the crystal as relaxed in r²SCAN", "program": "dft"}, "notes": ["The remaining notes are on the crystal's structure and ground state.", "r²SCAN leaves the 4f electron of trivalent Ce at the Fermi level, which can make an insulator a metal. A partly filled 4f shell has several states in r²SCAN, and a calculation can end in one that is up to 0.1 eV per atom above the lowest.", "r²SCAN can give a metal moments that are too large, or that the real one lacks, and can choose the wrong order."], "caution": "The crystal's structure or ground state is in some doubt; see the notes after the results.", "structure": {"cell": {"a": 5.481, "c": 7.972}, "sites": [["Ce", "3c", 0.5, 0, 0], ["Pt", "6i", 0.1533, 0.3066, 0], ["B", "3d", 0.5, 0, 0.5]], "relaxed_in": "r²SCAN", "starting_structure": "a measured one from the Crystallography Open Database"}, "ground_state": {"method": "r²SCAN", "program": "dft", "energy_above_hull_meV_per_atom": 0, "magnetic_order": "ferromagnetic", "kind_of_order_is_decided_in_this_method": false}, "notes_on_the_results": {"notes": ["The anisotropy is not settled, since the spins' response to spin–orbit coupling could not be solved.", "The remaining notes are on the crystal's structure and ground state.", "The magnetic order is undecided, since the lowest states are too close to rank with confidence.", "The magnetic order is in doubt, since the runs that ranked the orders may have filled the orbitals differently.", "Spin–orbit coupling takes the ground state's density of states at the Fermi level from 0.36 to 0.04 per eV per atom."]}, "run_times": {"this_calculation": ["r²SCAN single point with force-theorem magnetic anisotropy, stopped by an error (12 atoms, 245 k-points, spin-polarised): 93 s on 16 vCPUs (AMD EPYC)."]}}